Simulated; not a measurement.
{"formula": "Ca2SiO4", "space_group": "I4/mmm", "property": "effective masses", "method": {"name": "r²SCAN without spin–orbit coupling or phonons, as the bare bands' conductivity masses, averaged over each edge's carriers at 300 K", "program": "The DFT code and BoltzTraP2 26.3.1", "known_error": "In our tests against HSE06 with spin–orbit coupling, r²SCAN's mean masses were 8% off for the electrons of 12 semiconductors and 13% off for the holes of nine, which were mostly too light."}, "notes": ["A carrier's mass is the harmonic mean over directions.", "The distance to the next band is the least at one k-point, among the states within 0.1 eV of the edge.", "Coordinates of k are in the reciprocal axes of the conventional cell.", "The remaining notes are on the crystal's structure and ground state.", "The gap in r²SCAN is typically 20 to 30% too narrow, by our tests."], "values": {"electron_mass_mₑ": 0.64, "electron_masses_by_direction_mₑ": {"in the ab plane": 0.59, "along c": 0.77}, "electron_density_of_states_mass_mₑ": 0.63, "effective_density_of_conduction_states_at_300_K_per_cm3": 1.3e+19, "conduction_bottom_at": "zone-boundary point k = (0, 0, 1)", "distance_to_the_next_conduction_band_eV": 1.48, "hole_mass_mₑ": 1.2, "hole_masses_by_direction_mₑ": {"in the ab plane": 0.9, "along c": 5.3}, "hole_density_of_states_mass_mₑ": 3.6, "effective_density_of_valence_states_at_300_K_per_cm3": 1.7e+20, "valence_top_at": "zone-boundary point k = (0.5, 0.5, 0)", "distance_to_the_next_valence_band_eV": 0.0}, "structure": {"cell": {"a": 3.567, "c": 11.638}, "sites": [["Ca", "4e", 0, 0, 0.3538], ["Si", "2a", 0, 0, 0], ["O", "4c", 0, 0.5, 0], ["O", "4e", 0, 0, 0.1553]], "relaxed_in": "r²SCAN", "starting_structure": "a calculated one from the Materials Project"}, "ground_state": {"method": "r²SCAN", "program": "dft", "energy_above_hull_meV_per_atom": 153, "magnetic_order": "none"}, "notes_on_the_results": {"notes": ["The remaining notes are on the crystal's structure and ground state.", "The crystal lies 153 meV per atom above another structure of this formula, a measured one (COD 9014595) in space group Pnma."]}, "run_times": {"this_property": ["r²SCAN single point with band energies, 6 runs (7 atoms, 147 k-points): from 2 s (bands at 1 k-point) to 9 s (bands at 320 k-points) on 4 vCPUs, summing to 31 s.", "BoltzTraP2, band interpolation and Boltzmann transport (7 atoms, 4 bands, 527 irreducible k-points): 7 s on 4 vCPUs (Intel Xeon).", "Together these used 2.5 vCPU-minutes."]}}